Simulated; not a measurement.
{"formula": "ZrNiAuAl", "space_group": "P6_3mc", "property": "orbital make-up of the electronic states", "method": {"name": "r²SCAN, with Löwdin's projections of the states", "program": "our DFT code", "known_error": "In our tests on 61 crystals, our DFT code and VASP agreed within 0.05 eV on a centre and 1 point on a share nine times in ten, but another choice of orbitals often changes a share by 10 to 60% of itself, and typically moves a centre by 0.1 eV, or by 0.3 for an early metal's d and 0.7 for a metal's p."}, "notes": ["Our DFT code projects the states on free atoms' orbitals, made orthogonal by Löwdin's method, and our own script averages over energy, so counts and shares are approximate.", "A shell's centre is the mean energy of the middle 80% of its filled states, over all its element's atoms, and its marks are the means around their 10% and 90% points. Its count includes its share of the bonds, so a formally empty shell has one too.", "Energies are from the Fermi level, and states are counted down to −12 eV, or −17 for Zr 4d and Al 3p. A shell may have gaps between its marks, so its centre is a mean and needn't be a level. Weight in a distant band can pull a mark far out, and the centre too.", "Densities of states are of both spins, and are converged to about 5%, except beside narrow peaks and in dips. Those at the Fermi level are averaged over about 0.1 eV, so beside a steep edge they take in its tail.", "The rest of the states lies in shells that aren't named, such as most elements' outer s, or in no orbital, as between the atoms. Most metals' empty p shells aren't projected on, so their neighbours' counts and shares take in part of that weight.", "These states are calculated without spin–orbit coupling, which would split Au 5d."], "caution": "The crystal's structure or ground state is in some doubt; see the notes after the results.", "values": {"filled_shells": {"Zr 4d": {"electrons_per_atom": 3.1, "centre_eV": -2.69, "lower_mark_eV": -6.5, "upper_mark_eV": -0.5}, "Ni 3d": {"electrons_per_atom": 8.9, "centre_eV": -2.16, "lower_mark_eV": -3.3, "upper_mark_eV": -1.4}, "Au 5d": {"electrons_per_atom": 9.5, "centre_eV": -5.98, "lower_mark_eV": -6.8, "upper_mark_eV": -4.2}, "Al 3p": {"electrons_per_atom": 2.6, "centre_eV": -3.34, "lower_mark_eV": -6.9, "upper_mark_eV": -0.7}}, "states_at_the_fermi_level_per_eV_per_atom": 0.48, "mean_states_per_eV_per_atom_in_ranges_from_the_fermi_level": {"−1.5 to 0 eV": 0.54, "−0.3 to 0 eV": 0.36, "0 to 0.3 eV": 0.58, "0 to 1.5 eV": 0.37}, "shares_at_the_fermi_level_percent": {"Zr 4d": 41, "Ni 3d": 28, "Al 3p": 17, "Au 5d": 6, "the rest": 7}, "states_at_the_fermi_level_per_eV_per_atom_of_its_element": {"Zr 4d": 0.79, "Ni 3d": 0.53, "Au 5d": 0.12, "Al 3p": 0.33}}, "structure": {"cell": {"a": 4.255, "c": 8.377}, "sites": [["Zr", "2b", "1/3", "2/3", 0], ["Ni", "2b", "1/3", "2/3", 0.3355], ["Au", "2b", "1/3", "2/3", 0.6654], ["Al", "2a", 0, 0, 0.2754]], "relaxed_in": "r²SCAN", "starting_structure": "a calculated one from the Open Quantum Materials Database"}, "ground_state": {"method": "r²SCAN", "program": "our DFT code", "energy_above_hull_meV_per_atom": 35, "magnetic_order": "ferromagnetic", "kind_of_order_is_decided_in_this_method": false}, "notes_on_the_results": {"notes": ["Within 1.5 eV of the Fermi level the density of states, per eV and atom and averaged over about 0.1 eV, is highest (0.80) at −0.75 eV. Within 1.5 eV of the Fermi level it is lowest (0.17) at +1.20 eV.", "The remaining notes are on the crystal's structure and ground state.", "The magnetic order is undecided, since the lowest states are too close to rank with confidence. DFT often gives a metal weak moments that the real one lacks, so this one's may not be real."]}, "run_times": {"this_property": ["Our DFT code, r²SCAN single point with density of states (8 atoms, 500 k-points, 2,592-point k-mesh for the density of states, spin-polarised): 31 s on 16 vCPUs (AMD EPYC)."]}}